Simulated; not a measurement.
{"formula": "Zr2Se", "space_group": "Pnnm", "property": "vacancy", "of": {"defect": "Se vacancy", "site": ["Se", "4g", 0.1833, 0.8491, 0], "charge": 0}, "method": {"name": "r²SCAN supercell, relaxed in a fixed cell", "program": "dft", "known_error": "In 25 pure metals the vacancy's energy was 0.3 eV from the measured one on average and up to 1.1 eV off; no alloy or metallic compound was checked, and of magnetic compounds only two oxides, whose O vacancies were 0.3 and 0.9 eV too high."}, "notes": ["It is in a supercell of 108 atoms that repeats every 10.9 Å.", "In the compound the chemical potential of Se is at most its element's, and wherever it is lower, the vacancy costs less by as much.", "An element's sites are numbered in the order in which the structure lists them."], "caution": "The crystal's structure or ground state is in some doubt; see the notes after the results.", "values": {"formation_energy_with_its_atom_put_in_its_element_eV": 4.51, "the_same_with_no_atom_moved_eV": 4.65, "element_as": "trigonal Se (space group P3_121)", "change_of_net_moment_muB": 0.0}, "structure": {"cell": {"a": 12.695, "b": 15.857, "c": 3.624}, "sites": [["Zr", "4g", 0.0322, 0.1105, 0], ["Zr", "4g", 0.0843, 0.5805, 0], ["Zr", "4g", 0.3002, 0.7038, 0], ["Zr", "4g", 0.3509, 0.4767, 0], ["Zr", "4g", 0.378, 0.9236, 0], ["Zr", "4g", 0.4213, 0.247, 0], ["Se", "4g", 0.078, 0.293, 0], ["Se", "4g", 0.1833, 0.8491, 0], ["Se", "4g", 0.2534, 0.0801, 0]], "relaxed_in": "r²SCAN", "starting_structure": "a measured one from the Crystallography Open Database"}, "ground_state": {"method": "r²SCAN", "program": "dft", "energy_above_hull_meV_per_atom": 0, "magnetic_order": "none"}, "notes_on_the_results": {"notes": ["Of the sites that DFT relaxed, the cheapest is Se2.", "Relaxing moves the nearest atoms: 7 Zr by 0.06 Å inwards on average.", "A learned potential (PET-OMat) gave DFT its first guesses, and found no other low minimum by pushing the atoms around this vacancy. Also relaxed: Se3, 0.05 eV higher (its largest move is Zr's 0.24 Å and its shortest new contact is Zr–Zr at 3.22 Å); Se1, 0.20 eV higher (its largest move is Zr's 0.06 Å). Part of that comparison is only on the relaxation's coarser k-points.", "The remaining notes are on the crystal's structure and ground state.", "Learned potentials relaxed some other structures of this formula and put them higher, and DFT didn't calculate them, so one may still be lower."]}, "run_times": {"this_property": ["The learned potential PET-OMat, relaxations of a supercell with a vacancy (107 atoms, 3 defect positions): 37 s on 16 vCPUs (Intel Xeon).", "r²SCAN relaxation in a fixed cell, 4 runs (8 k-points): from 2.0 min to 3.0 min (both of those: 107 atoms, 5 steps) on 16 vCPUs (AMD EPYC), summing to 10 min.", "r²SCAN single point, 12 runs: from 73 s (107 atoms, 8 k-points) to 9.1 min (107 atoms, 72 k-points) on 16 vCPUs (AMD EPYC), summing to 59 min.", "r²SCAN single point (36 atoms, 24 k-points): 59 s on 4 vCPUs (AMD EPYC).", "Together these used 19 vCPU-hours.", "Its runs, timed or not, include those on the perfect crystal, but not any shared ones behind its element's energy."]}}